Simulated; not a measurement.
{"formula": "Cu2NiMn3(PO4)6", "space_group": "P1", "property": "relaxed structure and formation energy", "method": {"name": "r²SCAN+U (U = 3 eV on Cu, 2.4 eV on Ni and 1.7 eV on Mn)", "program": "dft", "known_error": "On oxides, oxysalts and halides of mono- and divalent Cu in our tests, each left out of the fit of its elements' energies, it missed measured formation enthalpies by 0.02 eV per atom on average. Its competing phases and elements may have used any of our builds. Put on one zero, their energies agreed within 0.13 meV per atom in nine of ten, but about one magnetic run in fifty ended in another state."}, "notes": ["A learned potential took the relaxation's first steps, and DFT finished it. No distortion of lower symmetry was looked for, except any that an order of spins or orbitals brings, so the crystal may be unstable against one.", "The hull is built from a list of measured and predicted phases of these elements, in the same method. Most of those were relaxed by a learned potential and then loosely by DFT, which in a few left the potential's cell as it was.", "The energies of the metals with a U, and of O₂, F₂ and Cl₂, each have a shift that is fitted to measured formation enthalpies.", "A label such as Cu1 counts that element's sites, in the structure's order.", "The formation energy is relative to Cu's fitted energy, Ni's fitted energy, Mn's fitted energy, black P (measured enthalpies usually start from red P or else from white P, which lies higher) and O₂'s fitted energy.", "Its gap is called direct or indirect in the zone of the magnetic cell, which is twice as large as the crystal's primitive cell and folds its bands.", "In our tests on ten oxides and oxychlorides of divalent Cu, the gap in r²SCAN with a U missed measured ones by 0.4 eV on average, and was from 1.0 too narrow to 0.4 too wide.", "r²SCAN+U can choose the wrong magnetic order, or give one to a crystal that really has none.", "Where Cu is beyond divalent, the gap and the moments can be false: r²SCAN with a U gave both to LaCuO₃, whose films are paramagnetic metals (Wang et al., arXiv:2504.07369, 2025).", "With a U, an order of the d orbitals can distort a crystal far more than it really does."], "caution": "Some of these results are doubtful; see the notes after them.", "structure": {"cell": {"a": 8.169, "b": 8.369, "c": 8.384, "alpha": 91.27, "beta": 119.14, "gamma": 119.14}, "sites": [["Cu", "1a", 0, 0, 0], ["Cu", "1a", 0.008, 0.5102, 0.5077], ["Ni", "1a", 0.2783, 0.1417, 0.8663], ["Mn", "1a", 0.2835, 0.6421, 0.3607], ["Mn", "1a", 0.7147, 0.3539, 0.6449], ["Mn", "1a", 0.7148, 0.8542, 0.1423], ["P", "1a", 0.2037, 0.7466, 0.9695], ["P", "1a", 0.2035, 0.9575, 0.4607], ["P", "1a", 0.4833, 0.5328, 0.7533], ["P", "1a", 0.5136, 0.4696, 0.2612], ["P", "1a", 0.7808, 0.0346, 0.5413], ["P", "1a", 0.7926, 0.2447, 0.0398], ["O", "1a", 0.0186, 0.5849, 0.7656], ["O", "1a", 0.0257, 0.952, 0.2628], ["O", "1a", 0.1475, 0.7467, 0.4121], ["O", "1a", 0.1748, 0.913, 0.9747], ["O", "1a", 0.177, 0.6578, 0.118], ["O", "1a", 0.181, 0.9787, 0.6231], ["O", "1a", 0.3121, 0.2782, 0.1004], ["O", "1a", 0.3188, 0.5787, 0.5932], ["O", "1a", 0.3368, 0.3776, 0.797], ["O", "1a", 0.4262, 0.1227, 0.4917], ["O", "1a", 0.4274, 0.808, 0.9963], ["O", "1a", 0.4403, 0.5443, 0.3624], ["O", "1a", 0.5408, 0.8902, 0.4878], ["O", "1a", 0.5865, 0.2019, 0.0253], ["O", "1a", 0.6088, 0.4895, 0.6906], ["O", "1a", 0.644, 0.625, 0.1973], ["O", "1a", 0.6818, 0.729, 0.9251], ["O", "1a", 0.6995, 0.4444, 0.4219], ["O", "1a", 0.8043, 0.9996, 0.3759], ["O", "1a", 0.8112, 0.2997, 0.8729], ["O", "1a", 0.8128, 0.0666, 0.0386], ["O", "1a", 0.8299, 0.2428, 0.5659], ["O", "1a", 0.9428, 0.0322, 0.7329], ["O", "1a", 0.9993, 0.4, 0.2441]], "relaxed_in": "r²SCAN+U (U = 3 eV on Cu, 2.4 eV on Ni and 1.7 eV on Mn)", "before_relaxation": {"source": "a calculated one from the Materials Project", "space_group": "R3", "cell": {"a": 8.529, "c": 20.82}, "sites": [["Cu", "3a", 0, 0, 0], ["Cu", "3a", 0, 0, 0.4985], ["Ni", "3a", 0, 0, 0.1396], ["Mn", "3a", 0, 0, 0.3555], ["Mn", "3a", 0, 0, 0.6398], ["Mn", "3a", 0, 0, 0.8557], ["P", "9b", 0.0006, 0.7112, 0.7464], ["P", "9b", 0.0433, 0.3755, 0.9144], ["O", "9b", 0.0014, 0.8112, 0.6852], ["O", "9b", 0.0047, 0.2039, 0.1859], ["O", "9b", 0.0216, 0.1811, 0.9212], ["O", "9b", 0.0289, 0.8429, 0.4191], ["O", "9b", 0.1431, 0.4683, 0.9766], ["O", "9b", 0.1432, 0.6733, 0.4756], ["O", "9b", 0.1678, 0.6884, 0.7399], ["O", "9b", 0.1713, 0.4865, 0.2445]]}}, "values": {"formation_energy_eV_per_atom": -2.015, "energy_above_hull_meV_per_atom": 64, "band_gap_eV": 1.02, "gap_is_direct": true, "least_direct_gap_eV": 1.02, "density_g_per_cm3": 3.72, "volume_Å3_per_atom": 11.43, "magnetic_order": "antiferromagnetic", "kind_of_order_is_decided_in_this_method": false, "net_moment_μB_per_formula_unit": 0.0, "dimensions_of_bonding": 3, "is_polar": true, "nearest_neighbours_Å": {"P–O": 1.48, "Mn–O": 1.82, "Ni–O": 1.96, "Cu–O": 1.98}, "neighbours": {"Cu1": "6 O at 1.98 to 2.21 Å", "Cu2": "6 O at 2.01 to 2.33 Å", "Ni": "6 O at 1.96 to 2.11 Å [NiO₆ octahedron, angles 79 to 101°]", "Mn1": "6 O at 1.82 to 1.95 Å [MnO₆ octahedron, angles 81 to 98°]", "Mn2 and Mn3": "6 O at 1.84 to 2.00 Å [MnO₆ octahedron, angles 77 to 101°]", "P1, P2, P3, P4, P5 and P6": "4 O at 1.48 to 1.59 Å", "O1, O2, O3, O8, O17, O18, O21 and O22": "1 P at 1.56 to 1.59 Å, 1 Mn at 1.89 to 2.00 Å and 1 Cu at 2.01 to 2.22 Å", "O4, O7 and O23": "1 P at 1.51 to 1.53 Å, 1 Cu at 1.98 to 2.16 Å and 1 Ni at 2.03 to 2.11 Å", "O5, O10, O11, O12, O13, O15, O16, O19 and O20": "1 P at 1.52 to 1.54 Å and 1 Mn at 1.82 to 1.87 Å (P–O–Mn 148 to 157°)", "O6, O9 and O14": "1 P at 1.48 Å and 1 Ni at 1.96 to 1.97 Å (P–O–Ni 144 to 150°)", "O24": "1 P at 1.56 Å, 1 Mn at 1.89 Å (P–O–Mn 140°) and 1 Cu at 2.33 Å"}, "shortest_distances_of_other_pairs_Å": {"Cu–Ni": 2.78, "Cu–Mn": 2.85}, "lowest_mixture_of_other_formulas": [{"formula": "MnPO4", "space_group": "P2_1/c", "share_of_atoms": 0.5, "formation_energy_eV_per_atom": -2.34, "structure_is_by_analogy": true}, {"formula": "CuNiP2O7", "space_group": "P-1", "share_of_atoms": 0.306, "formation_energy_eV_per_atom": -2.016, "structure_is_by_analogy": true}, {"formula": "Cu2P2O7", "space_group": "C2/c", "share_of_atoms": 0.153, "formation_energy_eV_per_atom": -1.918, "structure_is_from": "the Materials Project"}, {"formula": "O2", "share_of_atoms": 0.042}], "energy_above_that_mixture_meV_per_atom": 64}, "notes_on_the_results": {"notes": ["The crystal's relaxation began in space group R3 with 36 atoms in the primitive cell, and didn't keep that symmetry.", "Through its 6 O, Cu1 shares faces with 1 Ni and 1 Mn, and corners with 6 P. Through its 6 O, Cu2 shares faces with 2 Mn, and corners with 6 P. Through its 6 O, Ni shares a face with 1 Cu, and corners with 6 P. Through its 6 O, each Mn shares a face with 1 Cu, and corners with 6 P. Through its 4 O, each P shares corners with 2 Cu, 1 Ni and 3 Mn.", "No other structure of this formula was found to lie lower.", "The magnetic order is undecided, since the lowest states are too close to rank with confidence.", "Occupations of the d shells' natural orbitals, out of 1 for each spin, with U = 3 eV on Cu and 1.7 eV on Mn and 2.4 eV on Ni: Cu1, majority 1.00 × 3, 0.99 × 2 and minority 1.00 × 3, 0.99, 0.23; Cu2, majority 1.00 × 3, 0.99 × 2 and minority 1.00 × 2, 0.99 × 2, 0.25; Ni, majority 1.00 × 3, 0.99 × 2 and minority 1.00, 0.99 × 2, 0.12 × 2; Mn2, majority 0.99 × 3, 0.45, 0.44 and minority 0.30, 0.29, 0.16, 0.15, 0.12. Other sites are left out.", "The electrons with a U may settle in several states, and this is the lowest that a search found in this cell. The orbitals with a U have less symmetry than the starting structure, and the atoms were free to follow."]}, "run_times": {"relaxation_and_ground_state": ["The learned potential PET-OMat, first guess at the structure, which DFT may not use (36 atoms): 19 s on 4 vCPUs (AMD EPYC).", "r²SCAN+U single point (36 atoms, 3×3×3 k-mesh, spin-polarised): 42 s on 16 vCPUs (AMD EPYC).", "r²SCAN+U search for the lowest filling of the orbitals, 2 runs (36 atoms, spin-polarised, light settings): 3.2 min (8 k-points) and 23 min (9 k-points) on 4 vCPUs (AMD EPYC).", "r²SCAN+U search for the lowest filling of the orbitals (72 atoms, 4 k-points, spin-polarised, light settings): 5.5 min on 16 vCPUs (AMD EPYC).", "r²SCAN+U single point, 89 runs: from 21 s (36 atoms, 3×3×3 k-mesh, spin-polarised) to 7.4 min (72 atoms, 60 k-points, spin-polarised) on 16 vCPUs, summing to 1.9 h.", "r²SCAN+U relaxation, 2 runs (36 atoms, spin-polarised): 56 s (48 k-points, 6 steps) and 4.2 min (4×4×4 k-mesh, 13 steps) on 16 vCPUs (AMD EPYC).", "r²SCAN+U single point with band energies, 3 runs (72 atoms, 60 k-points, spin-polarised): from 3.4 min (bands at 15 k-points) to 5.1 min (bands at 47 k-points) on 16 vCPUs (AMD EPYC), summing to 13 min.", "Together these used 38 vCPU-hours."]}}